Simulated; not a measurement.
{"formula": "La3Ta2N5Se2", "space_group": "I4/mmm", "property": "elastic stiffness", "method": {"name": "r²SCAN, from the stresses under strains of about 1% with the atoms relaxed, at 0 K", "program": "dft", "known_error": "In our tests of r²SCAN on semiconductors and insulators without moments, the bulk modulus was typically 6% from the measured one (167 crystals), and the shear modulus 4%, mostly too high (57)."}, "notes": ["The constants are the independent ones, in Voigt's notation, with x along a and y in the plane of a and b.", "The first three moduli are a polycrystal's, as Hill's means of Reuss's and Voigt's bounds, and they give the sound speeds and the Debye temperature. The hydrostatic bulk modulus is a single crystal's, in the limit of zero pressure. The minimum conductivity is Cahill's estimate of what vibrations alone would carry in the same solid fully disordered, at high temperature, and isn't the crystal's.", "An elastically stable crystal can still have unstable vibrations.", "The values leave out spin–orbit coupling.", "The remaining notes are on the crystal's structure and ground state.", "With spin–orbit coupling a gap in r²SCAN is usually too narrow, so it needn't be nearer the real one than the gap without."], "caution": "The crystal's structure or ground state is in some doubt; see the notes after the results.", "values": {"bulk_modulus_GPa": 125, "shear_modulus_GPa": 72.9, "young_modulus_GPa": 183, "poisson_ratio": 0.26, "elastically_stable": true, "elastic_constants_GPa": {"C11": 272, "C12": 140, "C13": 63.5, "C33": 142, "C44": 58.9, "C66": 129}, "density_g_per_cm3": 8.22, "hydrostatic_bulk_modulus_GPa": 114, "bulk_modulus_bounds_GPa": [114, 135], "shear_modulus_bounds_GPa": [68.5, 77.3], "universal_anisotropy_index": 0.82, "bulk_over_shear_modulus": 1.71, "young_moduli_along_x_y_z_GPa": [192, 192, 123], "linear_compressibilities_along_x_y_z_per_TPa": [1.56, 1.56, 5.63], "longitudinal_sound_speed_km_per_s": 5.2, "transverse_sound_speed_km_per_s": 2.98, "mean_sound_speed_km_per_s": 3.31, "debye_temperature_K": 384, "minimum_lattice_thermal_conductivity_W_per_m_K": 0.94}, "structure": {"cell": {"a": 4.118, "c": 23.997}, "sites": [["La", "2a", 0, 0, 0], ["La", "4e", 0, 0, 0.1604], ["Ta", "4e", 0, 0, 0.4189], ["N", "2b", 0, 0, 0.5], ["N", "8g", 0, 0.5, 0.0886], ["Se", "4e", 0, 0, 0.2983]], "relaxed_in": "r²SCAN", "starting_structure": "a calculated one from the Alexandria database"}, "ground_state": {"method": "r²SCAN", "program": "dft", "energy_above_hull_meV_per_atom": 0, "magnetic_order": "none"}, "notes_on_the_results": {"notes": ["The remaining notes are on the crystal's structure and ground state.", "In r²SCAN, a gap as narrow as this crystal's is often half the real one, or less."]}, "run_times": {"this_property": ["r²SCAN relaxation in a fixed cell for the elastic constants, 5 runs (12 atoms, 17×17×17 k-mesh): from 53 s (1 step) to 32 min (17 steps) on 16 vCPUs (AMD EPYC), summing to 66 min.", "r²SCAN single point for the elastic constants (12 atoms, 17×17×17 k-mesh): 35 s on 16 vCPUs (AMD EPYC).", "Together these used 18 vCPU-hours."]}}